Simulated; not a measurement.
{"subject": "Segregation of B as an interstitial to the coincidence interface of Si-terminated CoSi2(111) with Ti(0001)", "series": ["Guests as interstitials at the coincidence interface of Si-terminated CoSi2(111) with Ti(0001), in which the guest changes", "B as an interstitial at the interfaces of CoSi2 (fluorite), in which the other material or the faces that meet changes"], "method": "Plane-wave PAW r²SCAN, at a cutoff of 510 eV, with no spin–orbit coupling, zero-point energy or entropy. The periodic cell has 153 sites and one guest for every 0.86 nm² of the interface, 9.9 Å from its images. Its size is fixed, and its second interface, whose atoms are held, is 15.2 Å away across the CoSi2. The learned potential PET-MAD proposed forms at the interface from 66 starts. r²SCAN relaxed 7 of those forms, mostly the likeliest to be lowest. The perfect crystal, in a cell of 96 sites, was searched likewise. The potential also started the guest on the host's sites, with that atom pushed into a hole or onto the face, and in further holes. Forms that DFT found lower from those are included. Throughout, the perfect crystal included, the guest is an added atom. It may prefer another sort of site, which isn't compared here. A guest beside a vacancy wasn't tried, and a large one may lie lower there. Nor was it tried on the sites of the Ti or inside that, where it may lie lower. Relaxations ran to 0.015 eV/Å, looser than the program's default, on 4 k-points with a Gaussian smearing of 0.25 eV. Each energy is a single point on 30 k-points, at a smearing of 0.15 eV, with a search for lower electronic states, extrapolated to no smearing. In those the program solves a few k-points and interpolates to the rest, which isn't its default, and the search's trials take a coarser mesh. The other cells' meshes are about as dense. The other methods are such single points on r²SCAN's lowest structures, scaled to their own volume of CoSi2: PBEsol (390 eV, lengths × 0.9993) and RPBE (390 eV, lengths × 1.0144). Neighbours are an element's atoms up to 1.25 times as far as its nearest. A Bader charge is left out where the program warned that the basins are ill-defined. A segregation energy is a form's energy less that of the guest's lowest form in the perfect crystal, so a negative one means that the interface binds it. Whether the guest would dissolve or precipitate isn't tested.", "known_errors": "In our tests on 6 cases at interfaces, twice the area moved the lowest segregation energy by 0.04 eV on average (8% of the mean size, and at most 0.11 eV), and the change in the work of separation by 0.07 eV on average (8% of the mean size, and at most 0.18 eV). Harder searches on other potentials found a form over 0.05 eV lower, in the bulk or at the interface, in none of 20 random cases, and on the faces in 4 of 20. None of those tests had a compound wire or SiO2. An added guest in a conducting compound has many forms. ", "lab_check": "Too few measurements could be compared to pass or fail our segregation energies at interfaces. Against the only one, a loosely measured enthalpy at Al's interface with Al₂O₃, r²SCAN bound the guest too weakly, by 57% of the measured size.", "clean_interface": {"method": "r²SCAN", "surface_cells_of_wire_and_partner": [7, 12], "angle_between_their_shortest_lattice_vectors_deg": 10.9, "wire_strain_percent": 0, "partner_principal_strains_percent": [-2.2, -2.2], "wire_thickness_A": 15.2, "partner_thickness_A": 9.3, "wire_atoms_in_a_full_layer": 21, "wire_atoms_added_at_the_interface": 0, "wires_outer_layers": [{"atoms": 21, "spacing_from_the_partners_first_layer_A": 2.54}], "pairs_across_the_interface": {"Co-Ti": {"shortest_A": 2.64, "within_3.43_A": {"pairs_per_nm2": 22.2, "mean_A": 2.83}}, "Si-Ti": {"shortest_A": 2.46, "within_3.25_A": {"pairs_per_nm2": 37.4, "mean_A": 2.69}}}, "a_layer_of_the_wire": "It has 3 planes, over which its values are means. The outermost plane is 1.81 Å from the partner's first layer.", "work_of_separation_J_m2": 4.07, "work_of_parting_one_layer_within_the_wire_J_m2": 3.36, "partner": "Every layer of it has distorted, by 0.51 to 0.93 Å.", "doubts": ["Some of these results are doubtful; see the notes after them."], "found_by": "learned potentials' searches over translations and the number of the wire's formula units, with the lowest forms relaxed in r²SCAN. The orientation and termination were chosen, and the interface was kept sharp.", "notes_on_the_results": {"doubts": ["It has an electronic state 0.18 eV a cell below the one in which it was relaxed."]}}, "doubts": ["Some of these results are doubtful; see the notes after them."], "in_the_perfect_crystal": [{"form": "on a site of Co, whose atom it has pushed into a hole", "r²SCAN": {"site_without_the_guest": {"neighbours": "8 Si at a mean 2.30 Å", "Voronoi_volume_A3": 10.6}, "guest_to_the_pushed_atom_A": 4.66, "guest_to_neighbours_A": {"Si": [2.19, 2.24, 2.27, 2.28, 2.28, 2.32, 2.32, 2.32]}, "guest_Voronoi_volume_A3": 10.2, "largest_move_of_the_host_but_for_the_pushed_atom_A": 0.17, "guest_Bader_charge_e": -1.62}}, {"form": "interstitial", "r²SCAN": {"nearest_site_of_the_clean_cell_A": 1.35, "guest_to_neighbours_A": {"Si": [1.87, 2.27, 2.27, 2.27], "Co": [2.05, 2.05, 2.05]}, "guest_Voronoi_volume_A3": 9.2, "largest_move_of_the_host_A": 0.52, "guest_Bader_charge_e": -0.97, "above_the_lowest_eV": 1.61}}], "at_the_interface": [{"form": "interstitial, 1.4 Å from the plane, towards the Ti", "such_places_per_nm2": 3.5, "r²SCAN": {"nearest_site_of_the_clean_cell_A": 1.7, "guest_to_neighbours_A": {"Ti": [2.19, 2.22, 2.43, 2.45, 2.47, 2.51, 2.57, 2.66], "Si": [2.21]}, "guest_Voronoi_volume_A3": 11.0, "largest_move_of_the_host_A": 0.73, "segregation_energy_eV": -1.89}}, {"form": "interstitial, 1.5 Å from the plane, towards the Ti", "such_places_per_nm2": 3.5, "r²SCAN": {"nearest_site_of_the_clean_cell_A": 1.54, "guest_to_neighbours_A": {"Ti": [2.28, 2.29, 2.31, 2.37, 2.39, 2.54, 2.56, 2.58], "Si": [2.51]}, "guest_Voronoi_volume_A3": 11.2, "largest_move_of_the_host_A": 0.83, "segregation_energy_eV": -1.79}}, {"form": "interstitial, 1.4 Å from the plane, towards the Ti", "such_places_per_nm2": 3.5, "r²SCAN": {"nearest_site_of_the_clean_cell_A": 1.7, "guest_to_neighbours_A": {"Ti": [2.18, 2.18, 2.23, 2.25, 2.37, 2.46, 2.63], "Si": [2.19]}, "guest_Voronoi_volume_A3": 10.2, "largest_move_of_the_host_A": 0.66, "segregation_energy_eV": -1.62}}, {"form": "interstitial, 1.0 Å from the plane, towards the Ti", "such_places_per_nm2": 3.5, "r²SCAN": {"nearest_site_of_the_clean_cell_A": 1.29, "guest_to_neighbours_A": {"Si": [2.16], "Ti": [2.22, 2.24, 2.3, 2.31, 2.31, 2.59], "Co": [2.45]}, "guest_Voronoi_volume_A3": 10.5, "largest_move_of_the_host_A": 1.09, "segregation_energy_eV": -0.88}}, {"form": "interstitial, 0.6 Å from the plane", "such_places_per_nm2": 3.5, "r²SCAN": {"nearest_site_of_the_clean_cell_A": 1.82, "guest_to_neighbours_A": {"Si": [2.05, 2.13, 2.13, 2.29], "Co": [2.14, 2.36, 2.5], "Ti": [2.31, 2.32, 2.42]}, "guest_Voronoi_volume_A3": 8.6, "largest_move_of_the_host_A": 0.62, "guest_Bader_charge_e": -1.42, "segregation_energy_eV": -0.72}}, {"form": "near a site of Si, whose atom it has pushed into a hole, 1.3 Å from the plane", "such_places_per_nm2": 3.5, "r²SCAN": {"site_without_the_guest": {"neighbours": "3 Co at a mean 2.27 Å, 4 Ti at a mean 2.69 Å and 3 Si at a mean 2.64 Å", "Voronoi_volume_A3": 13.2}, "guest_to_the_pushed_atom_A": 2.07, "guest_off_that_site_A": 0.69, "guest_to_neighbours_A": {"Co": [2.03, 2.1, 2.13], "Si": [2.07, 2.31, 2.31], "Ti": [2.35, 2.38]}, "guest_Voronoi_volume_A3": 9.6, "largest_move_of_the_host_but_for_the_pushed_atom_A": 1.18, "guest_Bader_charge_e": -0.97, "segregation_energy_eV": -0.48}}], "lowest_form": {"segregation_energy_eV": {"r²SCAN": -1.89, "PBEsol": -1.75, "RPBE": -1.75}, "agreement": "The methods agree on the sign. In r²SCAN, PBEsol and RPBE the interface binds the guest. They span 0.14 eV, or 7% of the largest."}, "cohesion": {"method": "The cell is parted between its two materials by 13 Å of vacuum, with a dipole correction, and relaxed. The change in the work of separation is the guest's energy on the faces less that in its lowest form at the interface (Rice and Wang's measure), so a positive one strengthens it and a negative one embrittles it. This is ideal brittle parting, with no plasticity, and it matters only as far as the guest gathers there. r²SCAN relaxed 4 of the potential's forms on the faces. The two materials stay joined at the cell's second interface.", "lab_check": "This sort missed its lab check, of the sign of a guest's effect on adhesion. With the guest in the lowest form that counted on either face, r²SCAN (in some cases r²SCAN+rVV10) had the right sign in 12 of 13 cases where it lowers a measured adhesion, and in 6 of 11 where it raises one (3 of 11 before we found values on oxides' faces unsound, and stopped counting them). With the guest kept on the wire's face those were 9 of 13 and 9 of 11. Most of the measurements are loose, and a bare face can be far more reactive than a real one.", "doubts": ["Some of these results are doubtful; see the notes after them."], "with_the_guest_on_the_face_of_the_wire": {"form": "added, 0.6 Å beneath the outermost plane of the face of CoSi2, though open to the vacuum, on a site of Co, whose atom it has pushed out", "r²SCAN": {"site_without_the_guest": {"neighbours": "7 Si at a mean 2.29 Å"}, "guest_to_the_pushed_atom_A": 4.7, "guest_to_neighbours_A": {"Si": [2.22, 2.22, 2.22, 2.22, 2.31, 2.31, 2.31]}, "largest_move_of_the_host_but_for_the_pushed_atom_A": 0.15, "guest_Bader_charge_e": -1.42, "change_in_work_function_eV": -0.12}}, "with_the_guest_on_the_face_of_the_other_material": {"form": "added, 1.3 Å beneath the outermost plane of the face of Ti", "r²SCAN": {"guest_to_neighbours_A": {"Ti": [2.26, 2.28, 2.34, 2.34, 2.35, 2.36, 2.5, 2.71, 2.74]}, "guest_Voronoi_volume_A3": 11.0, "largest_move_of_the_host_A": 0.99, "change_in_work_function_eV": -0.11, "segregation_energy_eV": -1.95}}, "notes_on_the_results": {"doubts": ["In a form that counts on the faces, the pushed Co atom lies 4.7 Å from the guest. So they're nearly two separate defects, which may gain more by parting further than was allowed.", "In r²SCAN, PBEsol and RPBE, on the faces, the cell without the guest is magnetic, and the guest can change its moments.", "The clean CoSi2 parts more easily within itself, so this isn't where the joint would break, and its own atoms may also gain by staying on the other face."]}}, "structure": {"about": "The lowest form at the interface, relaxed in r²SCAN, in Å, from the guest outwards. The interface is normal to z.", "cell": [[9.396, 3.255, 0.0], [-7.517, 6.51, 0.0], [0.0, 0.0, 24.549]], "atoms": "B 0.00 0.00 0.00; Ti -0.66 0.96 1.85; Si -0.51 -0.03 -2.15; Ti 1.50 -1.10 -1.21; Ti -1.26 -2.02 -0.51; Ti -0.46 2.26 -0.85; Ti -2.46 0.21 -0.11; Ti 1.84 -0.19 1.69; Ti -0.12 -1.71 1.91; Ti 2.25 1.41 -0.21; Co 1.45 1.01 -2.90; Ti 1.75 -3.18 0.49; Ti 0.82 3.21 1.56; Co -0.35 -2.18 -2.97; Ti -2.79 -1.77 1.89; Co -2.22 1.20 -2.85; Ti -2.06 3.25 1.55; Si 1.66 3.13 -2.21; Si 3.47 0.07 -2.32; Ti 3.85 -1.68 -0.31; Si 1.51 -1.09 -3.87; Si 1.52 -3.32 -2.35; Ti 0.45 -0.45 4.33; Si -0.33 2.17 -3.79; Si -2.21 -1.03 -3.80; Ti -0.39 -4.42 -0.96; Ti 2.50 -2.58 2.80; Ti -3.96 1.40 1.78; Ti -1.43 -3.98 1.81; Ti -2.45 0.13 3.91; Ti -3.93 2.21 -1.17; Si -4.06 -0.08 -2.30; Si -2.26 -3.29 -2.45; Ti 2.18 1.69 3.79; Si -2.18 3.50 -2.30; Ti -0.42 2.41 4.10; Ti 4.57 -0.46 1.89; Co 3.39 -2.14 -2.99; Co -0.23 4.30 -2.91; Ti 5.12 1.14 -0.42; Ti -1.31 -2.57 4.51; Si 3.39 2.15 -3.80; Si 1.51 1.09 -5.26; Ti 3.40 -0.83 4.52; Si -0.35 -2.16 -5.30; Ti -5.76 0.45 -0.33; Si -2.22 1.12 -5.25; Si -0.31 -4.36 -3.83; Ti -5.37 -0.98 1.99; Si -4.10 2.19 -3.84; Ti -3.18 2.91 4.32; Co 5.32 1.08 -3.07; Ti 1.53 4.31 4.38; Co 1.53 -1.07 -6.10; Ti 1.48 -3.19 5.36; Co -0.35 2.19 -6.06; Ti -1.07 0.78 6.35; Co -2.22 -1.04 -6.07; Ti 6.39 -1.39 -0.27; Si 5.31 -1.09 -3.84; Si 3.41 -2.15 -5.32; Co -5.94 1.07 -2.96; Si -0.32 4.34 -5.28; Si -0.34 0.03 -6.85; Ti -5.11 0.67 4.54; Ti 5.31 1.09 4.23; Ti 1.25 2.35 6.35; Ti 1.69 -0.26 6.70; Ti -6.48 1.55 2.24; Ti -2.89 -1.19 6.50; Co 3.39 2.17 -6.07; Ti -1.28 3.57 6.35; Ti 6.21 -1.50 3.84; Co -0.34 -4.33 -6.08; Ti -0.29 -2.07 7.30; Si 5.29 1.10 -5.36; Co -4.10 2.18 -6.08; Si 3.42 0.01 -6.86; Si 1.53 3.27 -6.84; Si 1.54 -3.24 -6.85; Ti 3.85 1.76 6.50; Ti -3.56 1.70 6.70; Si -2.22 -3.22 -6.85; Si -2.22 3.26 -6.85; Si -4.12 0.01 -6.85; Si -5.98 1.08 -5.30; Ti -1.12 -4.50 6.70; Co 5.31 -1.08 -6.09; Ti 3.38 -2.19 7.30; Ti 5.45 -0.39 6.50; Si 1.53 -1.05 -8.39; Si -0.21 0.10 8.64; Si -0.35 2.20 -8.37; Si -2.23 -1.05 -8.38; Co -0.35 0.03 -9.14; Si 3.47 0.10 8.58; Si 3.40 2.19 -8.38; Si 1.51 -3.19 8.67; Si 1.40 3.43 8.64; Si -2.32 -3.14 8.58; Si -0.35 -4.31 -8.38; Co -0.37 2.23 9.18; Co 1.61 -1.05 9.27; Co -2.18 -0.96 9.16; Si -2.29 3.17 8.64; Si -4.14 -0.02 8.58; Ti -6.08 1.20 7.30; Si -4.11 2.19 -8.38; Co 3.41 0.03 -9.16; Co 1.53 -3.22 -9.14; Co 1.52 3.29 -9.13; Co -2.23 -3.21 -9.15; Co -2.23 3.28 -9.14; Si 5.29 -1.06 -8.39; Co 3.30 2.27 9.16; Co -4.12 0.03 -9.15; Si 1.53 1.12 -9.91; Si -0.35 -2.13 -9.90; Co -0.39 -4.17 9.27; Si -2.24 1.12 -9.91; Si 1.52 1.14 10.08; Si -0.35 -2.05 10.11; Si -2.26 1.14 10.08; Co -4.20 2.16 9.27; Co 5.28 -1.11 9.16; Si 3.41 -2.14 -9.90; Si -0.36 4.38 -9.90; Si 3.43 -2.16 10.11; Si -4.11 -2.13 -9.94; Si -0.37 4.41 10.08; Si -4.13 -2.11 10.01; Si -0.36 0.06 -11.43; Si -6.00 1.12 -9.90; Si 1.54 -1.03 11.59; Si -0.36 2.22 11.54; Si -2.23 -1.02 11.54; Si -6.07 1.14 10.11; Si 3.41 0.05 -11.45; Si 1.52 -3.21 -11.44; Si 1.51 3.30 -11.43; Si -2.25 -3.20 -11.45; Si -2.23 3.29 -11.43; Si -4.12 0.04 -11.45; Si 3.38 2.22 11.54; Co 1.52 1.14 -12.21; Si -0.38 -4.27 11.59; Co -0.37 -2.10 -12.20; Co -2.24 1.13 -12.21; Si -4.13 2.20 11.59; Si 5.28 -1.04 11.54; Co 3.42 -2.13 -12.20; Co -0.37 4.39 -12.21; Co -4.12 -2.12 12.27; Co -6.02 1.12 -12.20"}, "notes_on_the_results": {"doubts": ["In a form that counts in the perfect crystal, the pushed Co atom lies 4.7 Å from the guest. So they're nearly two separate defects, which in our tests of CoSi2 gained nothing by parting further.", "In r²SCAN, at the interface, the cell without the guest is magnetic, which may be an artefact."]}, "run_times": ["relaxations with the learned potential PET-MAD, which propose the guest's sites, 4 runs (96 to 153 atoms): 114 to 448 s each on 16 vCPUs (AMD EPYC, Intel Xeon).", "r²SCAN relaxation, 20 runs (96 to 154 atoms): 70 to 2,750 s each on 8 vCPUs (AMD EPYC, Intel Xeon).", "r²SCAN single point, with a search for lower electronic states, in the DFT code, 3 runs (96 to 97 atoms): 429 to 477 s each on 8 vCPUs (AMD EPYC).", "PBEsol stresses of the perfect crystal, for its lattice, in the DFT code (3 atoms): 6 s on 16 vCPUs (AMD EPYC).", "PBEsol single point, with a search for lower electronic states, in the DFT code, 2 runs (96 to 97 atoms): 167 to 176 s each on 8 vCPUs (AMD EPYC).", "RPBE stresses of the perfect crystal, for its lattice, in the DFT code (3 atoms): 6 s on 16 vCPUs (AMD EPYC).", "RPBE single point, with a search for lower electronic states, in the DFT code, 2 runs (96 to 97 atoms): 163 to 180 s each on 8 vCPUs (AMD EPYC).", "r²SCAN single point, with a search for lower electronic states, in the DFT code (153 atoms): 7,226 s on 16 vCPUs (AMD EPYC).", "r²SCAN single point, with a search for lower electronic states, in the DFT code, 8 runs (154 atoms): 66 to 387 s each on one H100.", "PBEsol single point, with a search for lower electronic states, in the DFT code, 3 runs (154 atoms): 20 to 40 s each on one H100.", "PBEsol single point, with a search for lower electronic states, in the DFT code, 2 runs (153 atoms): 17 to 31 s each on one H200.", "RPBE single point, with a search for lower electronic states, in the DFT code, 3 runs (154 atoms): 32 to 59 s each on one H100.", "RPBE single point, with a search for lower electronic states, in the DFT code, 2 runs (153 atoms): 24 to 29 s each on one H200.", "r²SCAN relaxation (153 atoms): 25 s on one H200.", "r²SCAN relaxation, 9 runs (153 to 154 atoms): 36 to 105 s each on one H100.", "r²SCAN single point, with a search for lower electronic states, in the DFT code (153 atoms): 63 s on one H200."]}